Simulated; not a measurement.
{"formula": "ScCu4", "space_group": "I4/m", "property": "electric field gradients and quadrupole couplings", "method": {"name": "r²SCAN", "program": "dft", "known_error": "In our tests on 74 crystals, 83 quadrupole couplings of various elements lay typically 10% from the measured ones, and within 25% four times in five, though small ones can be far off."}, "notes": ["The gradients are for atoms at rest. Vzz is the tensor's principal value of largest size. A coupling is the size of eQVzz/h, for the isotope's tabulated quadrupole moment Q (Stone, IAEA, INDC(NDS)-0833, 2021)."], "caution": "Some of these results are doubtful; see the notes after them.", "values": {"sites": {"Sc": {"Vzz_1e21_V_per_m2": -1.73, "asymmetry": 0.0, "isotope": "45Sc", "quadrupole_coupling_size_MHz": 9.22, "highest_NQR_line_MHz": 1.98}, "Cu": {"Vzz_1e21_V_per_m2": -2.1, "asymmetry": 0.39, "Vzz_axis": "at right angles to c", "isotope": "63Cu", "quadrupole_coupling_size_MHz": 11.2, "highest_NQR_line_MHz": 5.72}}}, "structure": {"cell": {"a": 5.924, "c": 3.772}, "sites": [["Sc", "2a", 0, 0, 0], ["Cu", "8h", 0.192, 0.4109, 0]], "relaxed_in": "r²SCAN", "starting_structure": "a calculated one from the Alexandria database"}, "ground_state": {"method": "r²SCAN", "program": "dft", "energy_above_hull_meV_per_atom": 32, "magnetic_order": "none"}, "notes_on_the_results": {"notes": ["By Löwdin's projections, Cu's d orbitals hold 9.74 electrons, and dxy + dx²−y² − (dxz + dyz)/2 − dz² is −0.01, with z along the axis of Vzz. These counts move charge from anions to cations, so they compare only between sites with like neighbours, and to about 0.03 electron. A positive imbalance makes Vzz more positive, but uneven p orbitals, which aren't counted, often outweigh it.", "At Sc, a coarser mesh of k-points may change the gradient by up to a quarter, or by 0.04 × 10²¹ V/m² where it is small."]}, "run_times": {"this_property": ["r²SCAN single point with electric field gradients (5 atoms, 6,000 k-points): 15 s on 16 vCPUs (AMD EPYC).", "r²SCAN single point with electric field gradients (5 atoms, 2,916 k-points): 26 s on 4 vCPUs (AMD EPYC).", "r²SCAN single point (5 atoms, 1,296 k-points): 17 s on 4 vCPUs (AMD EPYC).", "Together these used 6.9 vCPU-minutes."]}}